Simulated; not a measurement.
{"formula": "MgZnSe2", "space_group": "Pmc2_1", "property": "point defect", "of": {"defect": "Li on Mg's site"}, "method": {"name": "HSE06 supercell at one k-point, with the atoms held where r²SCAN+rVV10 left them after a search in PBEsol, and corrected for its size", "program": "VASP 6.6.1, with our DFT code for the band gap and the permittivities, and pydefect 0.10.1 for the correction", "known_error": "Only two deep acceptors' levels were checked, which were 0.06 and 0.13 eV deeper than measured; it binds localised holes less deeply than our study in r²SCAN, by up to 2 eV in the widest gaps."}, "notes": ["Charges from +1 to −1 were calculated, in a supercell of 48 atoms whose images lie 9.8 Å apart. There, at one mean-value k-point, away from Γ, VASP relaxed eight defect structures with PBEsol, and then, with r²SCAN+rVV10, the best at each charge that the defect held. A relaxation stops, often at its first step in the second functional, once it is predicted to gain under 4 meV more in the first or 8 meV in the second, and that gain is counted. One that runs out of steps may have up to 50 meV left. The size correction (after Kumagai and Oba) uses a static permittivity of 7.6 to 8.1 by axis.", "Only the nearest neighbours are listed, so longer bonds may be left out.", "The remaining notes are on the crystal's structure and ground state.", "The gap in r²SCAN+rVV10 is typically 20 to 30% too narrow, by our tests."], "caution": "Some of these results are doubtful; see the notes after them.", "structure": {"cell": {"a": 4.081, "b": 7.11, "c": 6.685}, "sites": [["Mg", "2a", 0, 0.1706, 0], ["Zn", "2b", 0.5, 0.3363, 0.4994], ["Se", "2a", 0, 0.1738, 0.3841], ["Se", "2b", 0.5, 0.3436, 0.8662]], "relaxed_in": "r²SCAN+rVV10", "starting_structure": "a calculated one from the Alexandria database"}, "values": {"host_band_gap_eV": 3.0, "stable_charges": [0, -1], "further_charges_may_be_stable": true, "transition_levels": [{"charges": "0/-1", "above_valence_band_eV": null, "below_conduction_band_eV": null}]}, "ground_state": {"method": "r²SCAN+rVV10", "program": "our DFT code", "energy_above_hull_meV_per_atom": 27, "magnetic_order": "none"}, "notes_on_the_results": {"notes": ["VASP then ran HSE06 on three of the defect's structures and on the perfect cell, with the atoms held. Those are the states that were stable in r²SCAN or might become so, and the hybrid hasn't tested any other charge. The valence-band top is the perfect cell's highest level, moved by r²SCAN's step from its k-point to the true top, and the gap of 3.0 eV is HSE06's by our DFT code.", "As the Fermi level rises through the gap, the defect's charge goes from 0 to −1. (0/−1) isn't settled: at a charge of 0, the study in r²SCAN, with self-interaction taken out, traps its hole, and the hybrid binds it less than that study does, and by under 0.6 eV if at all, on a structure from that study. It isn't known whether the defect can turn positive.", "Counting from the valence-band top, the study from r²SCAN+rVV10's energies, in the same gap, has (0/−1) at 0.59 eV. That study's energy at a charge of 0 isn't plain r²SCAN's, whose self-interaction tends to spread a carrier. The trapped hole's energy is taken from its orbital, as calculated in the same structure without that carrier.", "At a charge of −1, it has 4 Se at 2.48 to 2.51 Å, where Mg had 4 Se at 2.56 Å.", "With self-interaction taken out, the study in r²SCAN traps a hole 0.59 eV from the valence-band top, at a charge of 0. Methods can differ by half an eV or more on such a carrier, even on one structure.", "These further numbers aren't settled. A state at a charge of 0 isn't counted, since a carrier is bound less than in r²SCAN with its self-interaction taken out. If it is counted, then by HSE06's own states, at 0 and −1, (0/−1) lies 0.30 eV above the valence-band top. The energy of so spread a hole depends on the cell. At its one k-point, the perfect crystal's highest filled level lies 0.14 eV below the valence-band top, and the hole gains up to 0.11 eV by exchange with itself.", "No starting structure put a second hole into the first one's distortion, so a state with two may lie lower than any here, which would deepen its level or add one.", "HSE06 often makes so wide a gap too narrow, by a few tenths of an eV or, in the widest, by over 2 eV, so levels may lie further from one edge or both than is given, and one just inside the true gap may be missed.", "Another form of this crystal is 3 meV per atom lower, so this one may be unstable to a distortion that this supercell can't hold."]}, "run_times": {"this_property": ["Our DFT code, r²SCAN single point, 2 runs (8 atoms): 7 s (54 k-points) and 10 s (192 k-points) on 4 vCPUs (AMD EPYC).", "Our DFT code, r²SCAN single point with band energies, 2 runs (8 atoms, 54 k-points): 8 s (bands at 4 k-points) and 16 s (bands at 78 k-points) on 4 vCPUs (AMD EPYC).", "Our DFT code, HSE06 single point (8 atoms, 54 k-points): 43 s on 16 vCPUs (Intel Xeon).", "Our DFT code, r²SCAN single point with band energies (8 atoms, 108 k-points, bands at 4 k-points): 7 s on 4 vCPUs (AMD EPYC).", "Our DFT code, r²SCAN DFPT Γ-point phonons, permittivity and Born charges with their ground state (8 atoms, 90 k-points, further k-points of its own for the field's response): 95 s on 16 vCPUs (Intel Xeon).", "pydefect, finite-size charge corrections, 15 runs: 2 to 4 s each on 4 vCPUs (AMD EPYC), summing to 41 s.", "Its runs, timed or not, include those on the perfect crystal, and the semilocal search for the defect's structures."]}}